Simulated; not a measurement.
{"formula": "Lu2MnS4", "space_group": "Fd-3m", "property": "infrared spectrum", "method": {"name": "r²SCAN, from the harmonic vibrations at Γ and the Born charges, with those charges from Berry phases, and with the electronic permittivity in HSE06", "program": "dft", "known_error": "In our tests of r²SCAN on 200 measured infrared and Raman lines of 41 crystals, half of the frequencies were within 1.6% and nine in ten within 7%, soft ones worst, but no intensity was compared with a measurement; none of those tests was on a magnet."}, "notes": ["By symmetry, the optical modes are A1g + Eg + 3T2g, seen in Raman spectra alone; 4T1u, seen in infrared spectra alone; and 2A2u + 2Eu + T1g + 2T2u, seen in neither.", "Only a few kinds of bond are examined in naming a mode's motion, so it may also stretch others.", "The magnetic order has less symmetry than the atoms, and the modes are averaged over its domains, so any splitting that it causes is left out.", "The lines are at their harmonic, transverse frequencies. Stability away from Γ wasn't calculated. Intensities are areas, averaged over directions and for a mole of the formula as it's written. A relative one has the largest as 100, and is null where symmetry forbids the line. Only the main shares of the kinetic energy are given.", "The remaining notes are on the crystal's structure and ground state.", "r²SCAN can choose the wrong magnetic order, or give one to a crystal that really has none."], "caution": "Some of these results are doubtful; see the notes after them.", "structure": {"origin_choice": 2, "cell": {"a": 10.899}, "sites": [["Lu", "16c", 0, 0, 0], ["Mn", "8b", 0.375, 0.375, 0.375], ["S", "32e", 0.2453, 0.2453, 0.2453]], "relaxed_in": "r²SCAN", "starting_structure": "a measured one from the Crystallography Open Database"}, "values": {"infrared_active_lines": 4, "strongest_line_cm-1": 190, "its_intensity_km_per_mol": 1779, "total_intensity_km_per_mol": 2915, "highest_polar_longitudinal_frequency_cm-1": 342, "lines": [{"frequency_cm-1": 52, "symmetry": "T2u", "relative_intensity": null, "raman_active": false, "kinetic_energy": "Lu 88%"}, {"frequency_cm-1": 86, "symmetry": "Eu", "relative_intensity": null, "raman_active": false, "kinetic_energy": "Lu 95%"}, {"frequency_cm-1": 90, "symmetry": "T1u", "relative_intensity": 0, "raman_active": false, "kinetic_energy": "Lu 63%, Mn 25%"}, {"frequency_cm-1": 139, "symmetry": "T2g", "relative_intensity": null, "raman_active": true, "kinetic_energy": "Mn 86%"}, {"frequency_cm-1": 164, "symmetry": "A2u", "relative_intensity": null, "raman_active": false, "kinetic_energy": "Lu 97%"}, {"frequency_cm-1": 179, "symmetry": "T1u", "relative_intensity": 7, "raman_active": false, "kinetic_energy": "Mn 56%, Lu 43%"}, {"frequency_cm-1": 190, "symmetry": "T1u", "relative_intensity": 100, "raman_active": false, "kinetic_energy": "S 78%, Lu 22%"}, {"frequency_cm-1": 210, "symmetry": "T1g", "relative_intensity": null, "raman_active": false, "kinetic_energy": "S 100%"}, {"frequency_cm-1": 211, "symmetry": "T2u", "relative_intensity": null, "raman_active": false, "kinetic_energy": "S 88%"}, {"frequency_cm-1": 214, "symmetry": "Eg", "relative_intensity": null, "raman_active": true, "kinetic_energy": "S 100%"}, {"frequency_cm-1": 249, "symmetry": "Eu", "relative_intensity": null, "raman_active": false, "kinetic_energy": "S 95%"}, {"frequency_cm-1": 260, "symmetry": "T2g", "relative_intensity": null, "raman_active": true, "kinetic_energy": "S 94%"}, {"frequency_cm-1": 283, "symmetry": "T1u", "relative_intensity": 57, "raman_active": false, "kinetic_energy": "S 85%", "motion": "stretches Mn–S"}, {"frequency_cm-1": 303, "symmetry": "T2g", "relative_intensity": null, "raman_active": true, "kinetic_energy": "S 92%", "motion": "stretches Mn–S"}, {"frequency_cm-1": 322, "symmetry": "A2u", "relative_intensity": null, "raman_active": false, "kinetic_energy": "S 97%", "motion": "stretches Mn–S"}, {"frequency_cm-1": 343, "symmetry": "A1g", "relative_intensity": null, "raman_active": true, "kinetic_energy": "S 100%", "motion": "stretches Mn–S"}]}, "ground_state": {"method": "r²SCAN", "program": "dft", "energy_above_hull_meV_per_atom": 0, "magnetic_order": "antiferromagnetic"}, "notes_on_the_results": {"notes": ["Those differ slightly, which adds to the error of any difference between the runs, and can by itself fail a check.", "The field's k-mesh was a little too coarse. So HSE06's response is corrected by half of the change that PBEsol+U shows from that mesh to a converged one, since HSE06's electronic permittivity changed by about that share in our tests. Uncorrected, the mean electronic permittivity is 5.18. In our tests HSE06's electronic permittivity was 5% below the measured one in MnO, and 7 to 25% below PBEsol+U's in four oxides.", "The Born charges, as means over directions and each element's atoms, are 3.63 for Lu, 2.40 for Mn and −2.41 for S. A flat surface's strongest phonon polariton, at which the permittivity is −1, lies at 331 cm⁻¹, and most of its motion is that of lines of higher frequency than the one at 190 cm⁻¹.", "The remaining notes are on the crystal's structure and ground state.", "Without a U, the gap in r²SCAN of a compound with moments on an open d shell can be several times too narrow."]}, "run_times": {"this_property": ["r²SCAN finite-difference Γ-point phonons with their ground state (28 atoms, 36 k-points, spin-polarised): 7.2 min on 16 vCPUs (AMD EPYC).", "r²SCAN single point with Berry-phase polarisation, 16 runs (28 atoms, 48 k-points, spin-polarised): 21 s to 2.6 min each on 16 vCPUs, summing to 15 min.", "HSE06 single point (28 atoms, 8 k-points, spin-polarised): 48 s on 16 vCPUs (AMD EPYC).", "HSE06 DFPT permittivity and Born charges with their ground state (28 atoms, 8 k-points, spin-polarised): 41 min on 32 vCPUs (AMD EPYC).", "PBEsol+U single point (28 atoms, 3×3×3 k-mesh, spin-polarised): 25 s on 4 vCPUs (AMD EPYC).", "PBEsol+U single point (28 atoms, 64 k-points, spin-polarised): 16 s on 16 vCPUs (AMD EPYC).", "PBEsol+U single point with band energies, 2 runs (28 atoms, 64 k-points, spin-polarised): 16 s (bands at 4 k-points) and 46 s (bands at 42 k-points) on 16 vCPUs (AMD EPYC).", "PBEsol+U DFPT permittivity and Born charges with their ground state (28 atoms, 8 k-points, spin-polarised): 5.4 min on 16 vCPUs (AMD EPYC).", "PBEsol+U DFPT permittivity and Born charges with their ground state (28 atoms, 36 k-points, further k-points of its own for the field's response, spin-polarised): 3.5 min on 16 vCPUs (AMD EPYC).", "Together these used 31 vCPU-hours."]}}